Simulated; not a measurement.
{"formula": "RbNpO4", "space_group": "P2_1/c", "property": "electric field gradients and quadrupole couplings", "method": {"name": "r²SCAN", "program": "dft", "known_error": "In our tests on 74 crystals, 83 quadrupole couplings of various elements lay typically 10% from the measured ones, and within 25% four times in five, though small ones can be far off."}, "notes": ["The gradients are for atoms at rest. Vzz is the tensor's principal value of largest size. A coupling is the size of eQVzz/h, for the isotope's tabulated quadrupole moment Q (Stone, IAEA, INDC(NDS)-0833, 2021). A site's number counts its element's sites in the structure's order. The gradients are calculated with harder PAW data than usual, which can change the gradients at elements other than Np by about a tenth.", "Spin–orbit coupling is left out, which can move the gradients at and beside Np. In our tests it moved some heavy elements' by next to nothing, and Bi's in Bi₂Se₃ by over half.", "The remaining notes are on the crystal's structure and ground state.", "Where empty 5f levels set the gap, that in r²SCAN can be far narrower than a hybrid functional's, and we haven't tested it against measurement.", "With spin–orbit coupling a gap in r²SCAN is usually too narrow, so it needn't be nearer the real one than the gap without."], "structure": {"cell": {"a": 6.273, "b": 5.939, "c": 5.615, "beta": 91.84}, "sites": [["Rb", "2a", 0, 0, 0], ["Np", "2d", 0.5, 0, 0.5], ["O", "4e", 0.2228, 0.0892, 0.5247], ["O", "4e", 0.4172, 0.6796, 0.7207]], "relaxed_in": "r²SCAN", "starting_structure": "a calculated one from the Alexandria database"}, "values": {"sites": {"Rb": {"Vzz_1e21_V_per_m2": -4.6, "asymmetry": 0.5, "isotope": "87Rb", "quadrupole_coupling_size_MHz": 14.9, "highest_NQR_line_MHz": 7.73}, "Np": {"Vzz_1e21_V_per_m2": 82.2, "asymmetry": 0.49, "Vzz_axis": "towards a neighbouring O"}, "O1": {"Vzz_1e21_V_per_m2": 3.27, "asymmetry": 0.71, "isotope": "17O", "quadrupole_coupling_size_MHz": 2.02, "highest_NQR_line_MHz": 0.561}, "O2": {"Vzz_1e21_V_per_m2": 4.3, "asymmetry": 0.69, "isotope": "17O", "quadrupole_coupling_size_MHz": 2.66, "highest_NQR_line_MHz": 0.74}}}, "ground_state": {"method": "r²SCAN", "program": "dft", "energy_above_hull_meV_per_atom": 26, "magnetic_order": "none"}, "notes_on_the_results": {"notes": ["The remaining notes are on the crystal's structure and ground state.", "Another structure of this formula, one built by analogy with a form of BaNpO₄, in space group P2_1/c too but with its atoms arranged differently, lies 16 meV per atom below the crystal."]}, "run_times": {"this_property": ["r²SCAN single point with electric field gradients (12 atoms, 200 k-points, 800 eV cutoff): 60 s on 4 vCPUs (AMD EPYC)."]}}